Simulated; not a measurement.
{"formula": "Ga2Te5", "space_group": "Cc", "property": "Bader charges", "method": {"name": "r²SCAN+rVV10, with Bader's analysis of the density", "program": "our DFT code", "known_error": "In our tests on over 100 crystals, our DFT code's and VASP's mean charges of an element differed by 0.01 e in the median, and by about 0.3 e at most, in perchlorates, where our DFT code's match a calculation with all the electrons."}, "notes": ["Sites are numbered by element in the order of the structure's list, and are given only where an element's atoms differ by 0.05 e or more.", "A Bader charge is not an oxidation state: in a salt it's usually smaller, and in an alloy it also counts how the atoms share the space.", "Our own script averages the atoms' charges, and gives any maximum of the density on a bond between two like atoms of a non-metal or metalloid to those atoms.", "The values leave out spin–orbit coupling.", "The remaining notes are on the crystal's structure and ground state.", "Without spin–orbit coupling, a narrow gap in r²SCAN+rVV10 of a compound of Sb, Te, Hg or Tl can be too wide as well as too narrow."], "caution": "The crystal's structure or ground state is in some doubt; see the notes after the results.", "structure": {"cell": {"a": 4.163, "b": 16.073, "c": 13.542, "beta": 90.15}, "sites": [["Ga", "4a", 0, 0.0042, 0], ["Ga", "4a", 0.0011, 0.3869, 0.6572], ["Te", "4a", 0.0011, 0.3083, 0.0809], ["Te", "4a", 0.001, 0.2391, 0.731], ["Te", "4a", 0.0014, 0.0139, 0.1981], ["Te", "4a", 0.4987, 0.3558, 0.9294], ["Te", "4a", 0.4996, 0.1031, 0.9584]], "relaxed_in": "r²SCAN+rVV10", "starting_structure": "a calculated one from the Open Quantum Materials Database"}, "values": {"mean_charges_e": {"Ga": 0.69, "Te": -0.27}, "charges_of_unlike_sites_e": {"Te1": 0.11, "Te2": -0.26, "Te3": -0.47, "Te4": -0.29, "Te5": -0.47}, "mean_basin_volumes_Å3": {"Ga": 17.3, "Te": 38.4}}, "ground_state": {"method": "r²SCAN+rVV10", "program": "our DFT code", "energy_above_hull_meV_per_atom": 8, "magnetic_order": "none"}, "notes_on_the_results": {"notes": ["The remaining notes are on the crystal's structure and ground state.", "The crystal's structure is within 0.1 Å of space group Cmc2_1.", "The crystal lies 8 meV per atom above another structure of this formula, one from the Materials Project in space group I4/m."]}, "run_times": {"this_property": ["Our DFT code, r²SCAN+rVV10 single point with Bader charges (14 atoms, 96 k-points): 26 s on 16 vCPUs (AMD EPYC)."]}}